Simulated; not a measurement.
{"formula": "Y2ScRhAl3Ge2", "space_group": "Amm2", "property": "electric field gradients and quadrupole couplings", "method": {"name": "r²SCAN", "program": "dft", "known_error": "In our tests on 74 crystals, 83 quadrupole couplings of various elements lay typically 10% from the measured ones, and within 25% four times in five, though small ones can be far off."}, "notes": ["The gradients are for atoms at rest. Vzz is the tensor's principal value of largest size. A coupling is the size of eQVzz/h, for the isotope's tabulated quadrupole moment Q (Stone, IAEA, INDC(NDS)-0833, 2021). A site's number counts its element's sites in the structure's order."], "caution": "Some of these results are doubtful; see the notes after them.", "structure": {"cell": {"a": 4.185, "b": 11.798, "c": 6.883}, "sites": [["Y", "4d", 0, 0.2072, 0], ["Sc", "2a", 0, 0, 0.3814], ["Rh", "2a", 0, 0, 0.7776], ["Al", "2b", 0.5, 0, 0.0213], ["Al", "4e", 0.5, 0.1147, 0.6717], ["Ge", "4e", 0.5, 0.161, 0.2918]], "relaxed_in": "r²SCAN", "starting_structure": "a calculated one from the Open Quantum Materials Database"}, "values": {"sites": {"Y": {"Vzz_1e21_V_per_m2": 2.66, "asymmetry": 0.55}, "Sc": {"Vzz_1e21_V_per_m2": 1.28, "asymmetry": 0.81, "isotope": "45Sc", "quadrupole_coupling_size_MHz": 6.79, "highest_NQR_line_MHz": 1.35}, "Rh": {"Vzz_1e21_V_per_m2": 2.26, "asymmetry": 0.77}, "Al1": {"Vzz_1e21_V_per_m2": -2.38, "asymmetry": 0.2, "Vzz_axis": "along a", "isotope": "27Al", "quadrupole_coupling_size_MHz": 8.43, "highest_NQR_line_MHz": 2.51}, "Al2": {"Vzz_1e21_V_per_m2": -3.06, "asymmetry": 0.44, "Vzz_axis": "along a", "isotope": "27Al", "quadrupole_coupling_size_MHz": 10.8, "highest_NQR_line_MHz": 3.14}, "Ge": {"Vzz_1e21_V_per_m2": -8.04, "asymmetry": 0.34, "isotope": "73Ge", "quadrupole_coupling_size_MHz": 38.1, "highest_NQR_line_MHz": 6.29}}}, "ground_state": {"method": "r²SCAN", "program": "dft", "energy_above_hull_meV_per_atom": 6, "magnetic_order": "none"}, "notes_on_the_results": {"notes": ["By Löwdin's projections, Al1's p orbital along the axis of Vzz holds 0.93 electrons, and the two across it 0.69 each on average; Al2's p orbital along the axis of Vzz holds 0.93 electrons, and the two across it 0.68 each on average. These counts move charge from anions to cations, so they compare only between sites with like neighbours, and to about 0.03 electron. In our tests such counts followed large changes of a gradient, but not always those of about 10%.", "At Y, Sc, Rh and Ge, a coarser mesh of k-points may change the gradient by up to a quarter, or by 0.04 × 10²¹ V/m² where it is small.", "Where the asymmetry is near 1, Vzz's sign and axis say little."]}, "run_times": {"this_property": ["r²SCAN single point with electric field gradients, 2 runs (9 atoms): 14 s (1,080 k-points) and 33 s (2,304 k-points) on 16 vCPUs (AMD EPYC).", "r²SCAN single point (9 atoms, 480 k-points): 41 s on 4 vCPUs (AMD EPYC).", "Together these used 15 vCPU-minutes."]}}